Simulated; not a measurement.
{"formula": "MgPd3", "space_group": "I4/mmm", "property": "surface energy and work function", "of": {"face": "(1 0 1)", "termination": "half a plane of Pd, with Mg at 0.47 Å, Pd at 0.95 Å and Pd at 1.43 Å beneath it as cut"}, "method": {"name": "r²SCAN on a slab", "program": "dft", "known_error": "In our r²SCAN tests, work functions were 0.2 eV too low on average and up to 0.7 (37 faces of 16 crystals), and five elements' mean surface energies within 21% of measurement; compounds' are untested."}, "notes": ["The surface stress is rough: in our test on one face of a metal, it went from 0.8 to 1.9 N/m with the mesh and the thickness.", "The cut leaves half of one plane on each side, and a face that ends in a whole plane can have very different values.", "The cut breaks 31.4 Mg–Pd (2.76 to 2.80 Å) and 25.1 Pd–Pd (2.78 to 2.79 Å) bonds per nm², for the two new faces together.", "The slab is bare and stoichiometric. A learned potential (PET-OMat) chose its cut and starting positions, from which r²SCAN relaxed it. A reconstruction may have been missed, and no other thickness was tried."], "structure": {"cell": {"a": 3.93, "c": 15.742}, "sites": [["Mg", "4e", 0, 0, 0.1234], ["Pd", "4c", 0, 0.5, 0], ["Pd", "4d", 0, 0.5, 0.25], ["Pd", "4e", 0, 0, 0.3746]], "relaxed_in": "r²SCAN", "starting_structure": "a calculated one from the Materials Project", "slab": {"atoms": 48, "thickness_A": 11.4, "surface_cell": {"a": 7.86, "b": 8.35, "gamma": 103.6}}}, "values": {"surface_energy_J_per_m2": 1.66, "work_function_eV": 4.2, "tensile_surface_stress_averaged_over_directions_N_per_m": 1.4, "outer_atoms_move_out_from_slab_middle_A": {"Pd": -0.16}}, "ground_state": {"method": "r²SCAN", "program": "dft", "energy_above_hull_meV_per_atom": 0, "magnetic_order": "none"}, "notes_on_the_results": {"notes": ["Another cut of this face gives 1.67 J/m², as the mean of its two sides."]}, "run_times": {"this_property": ["The learned potential PET-OMat, first guess at the structure, which DFT may not use (8 atoms): 10 s on 4 vCPUs (AMD EPYC).", "The learned potential PET-OMat, screening and relaxations of candidate slabs, 3 runs (at most 112 atoms): from 37 s (1 face) to 1.8 min (14 faces) on 16 vCPUs, summing to 3.0 min.", "r²SCAN relaxation in a fixed cell, 5 runs (cell with vacuum): from 15 s (16 atoms, 100 k-points, 5 steps) to 78 s (48 atoms, 25 k-points, 4 steps) on 16 vCPUs (AMD EPYC), summing to 3.7 min.", "r²SCAN single point, 5 runs: from 50 s (8 atoms, 1,740 k-points) to 94 s (24 atoms, 98 k-points, cell with vacuum) on 16 vCPUs (AMD EPYC), summing to 6.3 min.", "r²SCAN single point, 4 runs: from 52 s (16 atoms, 196 k-points, cell with vacuum) to 1.8 min (8 atoms, 1,666 k-points) on 4 vCPUs (AMD EPYC), summing to 4.6 min.", "Together these used 3.8 vCPU-hours.", "These runs were for 5 cuts of its faces together."]}}